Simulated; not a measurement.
{"formula": "Y2AgGa3", "space_group": "Cm", "property": "orbital make-up of the electronic states", "method": {"name": "r²SCAN, with Löwdin's projections of the states", "program": "our DFT code", "known_error": "In our tests on 61 crystals, our DFT code and VASP agreed within 0.05 eV on a centre and 1 point on a share nine times in ten, but another choice of orbitals often changes a share by 10 to 60% of itself, and typically moves a centre by 0.1 eV, or by 0.3 for an early metal's d and 0.7 for a metal's p."}, "notes": ["Our DFT code projects the states on free atoms' orbitals, made orthogonal by Löwdin's method, and our own script averages over energy, so counts and shares are approximate.", "A shell's centre is the mean energy of the middle 80% of its filled states, over all its element's atoms, and its marks are the means around their 10% and 90% points. Its count includes its share of the bonds, so a formally empty shell has one too.", "Energies are from the Fermi level, and states are counted down to −12 eV, or −17 for Y 4d, Ga 4s and Ga 4p. A shell may have gaps between its marks, so its centre is a mean and needn't be a level. Weight in a distant band can pull a mark far out, and the centre too.", "Densities of states are of both spins, and are converged to about 5%, except beside narrow peaks and in dips. Those at the Fermi level are averaged over about 0.1 eV, so beside a steep edge they take in its tail.", "The rest of the states lies in shells that aren't named, such as most elements' outer s, or in no orbital, as between the atoms. Most metals' empty p shells aren't projected on, so their neighbours' counts and shares take in part of that weight.", "The d shell of Y is wide enough to take in part of the neighbours' states, so its weight in the filled states and at the Fermi level can be too high."], "caution": "The crystal's structure or ground state is in some doubt; see the notes after the results.", "structure": {"cell": {"a": 10.519, "b": 4.446, "c": 7.229, "beta": 133.17}, "sites": [["Y", "2a", 0, 0, 0], ["Y", "2a", 0.0652, 0, 0.5682], ["Ag", "2a", 0.3646, 0, 0.5687], ["Ga", "2a", 0.3683, 0, 0.1564], ["Ga", "2a", 0.6915, 0, 0.4038], ["Ga", "2a", 0.6965, 0, 0.989]], "relaxed_in": "r²SCAN", "starting_structure": "a calculated one from the Alexandria database"}, "values": {"filled_shells": {"Y 4d": {"electrons_per_atom": 2.1, "centre_eV": -2.23, "lower_mark_eV": -6.7, "upper_mark_eV": -0.2}, "Ag 4d": {"electrons_per_atom": 9.7, "centre_eV": -5.44, "lower_mark_eV": -6.1, "upper_mark_eV": -4.6}, "Ga 4s": {"electrons_per_atom": 1.1, "centre_eV": -6.84, "lower_mark_eV": -9.0, "upper_mark_eV": -2.9}, "Ga 4p": {"electrons_per_atom": 2.4, "centre_eV": -2.75, "lower_mark_eV": -6.8, "upper_mark_eV": -0.7}}, "states_at_the_fermi_level_per_eV_per_atom": 0.44, "mean_states_per_eV_per_atom_in_ranges_from_the_fermi_level": {"−1.5 to 0 eV": 0.49, "−0.3 to 0 eV": 0.49, "0 to 0.3 eV": 0.41, "0 to 1.5 eV": 0.43}, "shares_at_the_fermi_level_percent": {"Y 4d": 61, "Ga 4p": 28, "Ag 4d": 2, "Ga 4s": 2, "the rest": 6}, "states_at_the_fermi_level_per_eV_per_atom_of_its_element": {"Y 4d": 0.8, "Ag 4d": 0.065, "Ga 4s": 0.021, "Ga 4p": 0.24}}, "ground_state": {"method": "r²SCAN", "program": "our DFT code", "energy_above_hull_meV_per_atom": 30, "magnetic_order": "ferromagnetic"}, "notes_on_the_results": {"notes": ["Within 1.5 eV of the Fermi level the density of states, per eV and atom and averaged over about 0.1 eV, is highest (0.55) at the lower end of that range. Within 1.5 eV of the Fermi level it is lowest (0.35) at +0.80 eV.", "The remaining notes are on the crystal's structure and ground state.", "Another structure of this formula, one built by analogy with a form of Er₂CoGa₃, in space group P6_3/mmc, lies 12 meV per atom below the crystal.", "DFT often gives a metal weak moments that the real one lacks, so this one's may not be real."]}, "run_times": {"this_property": ["Our DFT code, r²SCAN single point with density of states (6 atoms, 9×9×9 k-mesh, 17×17×17 k-mesh for the density of states, spin-polarised): 5.2 min on 16 vCPUs (Intel Xeon)."]}}